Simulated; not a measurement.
{"material": "NiAs on AlAs(001)", "family": "semiconductors under one contact", "design": {"semiconductor": "AlAs", "face": "(001)", "contact": "NiAs"}, "name": "NiAs on AlAs(001)", "semiconductor": "AlAs", "semiconductor_face": "(001)", "contact": "NiAs", "contact_structure": "NiAs type", "contact_space_group": "P6_3/mmc", "spin": "none, so any magnetic order is left out", "terminating_element": null, "segregated_element": null, "method": "Periodic cells of alternating semiconductor and contact, each with two interfaces and its own orientation of the contact, which takes the strain. The learned potential PET-MAD chose each cell's endings and arrangement. Our DFT code then relaxed all but the semiconductor's middle in r²SCAN (PAW, 480 eV). A barrier joins r²SCAN's Fermi level to the bulk's HSE06 band edges through the electrostatic potential in that middle, with spin–orbit coupling in the valence edge. It and the interface energy are means of the cell's two interfaces. The interface energy is against the bulk semiconductor and the strained contact, whose strain energy is the learned potential's, at the chemical potentials given, which are in the middle of any range that is left free, and against the pure element for any added atoms. That with no reservoir has each cell at the potentials that favour it least, of those that the two crystals allow. A relaxation has settled once its forces are under 0.12 eV/Å and the next step promises under 0.03 eV, or once they are under 0.35 eV/Å and two steps have gained under 0.03 eV.", "check_against_measurements": {"summary": "The calculated electron barriers were compared with 84 published values, for cleanly laid metals and a few silicides on 16 semiconductors, and their difference between two semiconductors under one contact was 0.42 eV off (root mean square), or 0.38 eV without two partly finished cases. Diamond, SiC, GaN and ZnO were then set aside, as their barriers had been 0.6 to 1.2 eV off in separate checks of changing the contact, and on the other eleven it was 0.30 eV off, against 0.58 eV for predicting none, with barriers that were 0.16 eV too low on average, and nearly 0.4 eV on ZnS, ZnTe and CdTe. The difference between two contacts on one III–V crystal was worse than predicting none, and so was that between two nitrides or other such compounds on Si or Ge. On Ge, counting a later comparison, six of the seven contacts that were calculated under 0.35 eV measure 0.49 to 0.60. The ordered alloys, InAs, GaSb, AlSb, AlP, BP, BAs, BeTe, CdSe, the polar faces of CdS, compound contacts on any of these but Si and Ge, hole barriers, interface energies and the effect of changing the face are unchecked.", "properties": {"electron barrier": {"bar": "missed, with an error in a change of 0.42 eV, against a bar of 0.40 and 1.50 for predicting no change, once two partly finished cases are counted", "least_change_taken_as_resolved": "0.45 eV"}}, "failed": {"a barrier's change between two contacts on one III–V crystal": "an error in a change of 0.22 eV, against a bar of 0.40 and 0.17 for predicting no change", "a barrier's change between two nitrides or other such compounds on Si or Ge": "an error in a change of 0.36 eV, against a bar of 0.40 and 0.26 for predicting no change"}}, "notes": ["with one cell, the barrier is that of the arrangement found, and another search could give a different one", "arsenic's chemical potential is against its layers as r²SCAN relaxed them, which lie much further apart than in grey arsenic", "every interface is clean and at 0 K; the search lets the outer 3 to 4 Å of each crystal mix, which for a reactive metal can take up most or all of the contact, as that may be only 11 Å thick", "the search is short and can miss the lowest arrangement, and the barriers have no image lowering or band bending", "the k-mesh is shifted to leave out the zone's centre, so states at a band's very edge aren't sampled; a negative barrier means that the Fermi level lies in the band, and its size is rough", "VASP supplied the band edges' small steps from the k-mesh to the true extrema, and the spin–orbit shift"], "electron_barrier_eV": 1.03, "hole_barrier_eV": 0.97, "hse06_band_gap_eV": 1.99, "interface_energy_J_per_m2": 1.03, "interface_energy_with_no_reservoir_J_per_m2": 1.07, "values_are": "means over the cells", "cells_without_a_result": 0, "barrier_standard_error_eV": 0.14, "barrier_standard_error_is": "from the 0.14 eV by which such a contact's cells usually scatter", "chemical_potentials_against_the_elements_eV": {"Al": -0.96, "As": -0.29, "Ni": -0.29}, "cells": [{"contact_face": "(10-11)", "contact_strains_percent": [5.1, -3.9], "area_angstrom2": 64.4, "formula": "Al32As64Ni33", "electron_barrier_eV": 1.03, "hole_barrier_eV": 0.97, "interface_energy_J_per_m2": 1.03, "k_mesh": [4, 4, 1], "largest_force_eV_per_angstrom": 0.055, "relaxation_settled": true, "thickest_mixed_layer_angstrom": 0.0, "contact_atoms": 69, "contact_atoms_over_3.6_angstrom_from_the_semiconductors": 49, "structure_from_the_learned_potential": {"lattice_angstrom": [[8.028, 0.0, 0.0], [0.0, 8.028, 0.0], [3.876, 2.539, 37.044]], "species": ["As", "As", "As", "Ni", "Ni", "Ni", "As", "As", "As", "Ni", "Ni", "Ni", "Ni", "As", "As", "Ni", "As", "As", "As", "Ni", "As", "Al", "Al", "Al", "Al", "As", "As", "As", "As", "Al", "Al", "Al", "Al", "As", "As", "As", "As", "Al", "Al", "Al", "Al", "As", "As", "As", "As", "Al", "Al", "Al", "Al", "As", "As", "As", "As", "Al", "Al", "Al", "Al", "As", "As", "As", "As", "Al", "Al", "Al", "Al", "As", "As", "As", "As", "Al", "Al", "Al", "Al", "As", "As", "As", "As", "Al", "Al", "Al", "Al", "As", "Ni", "As", "As", "As", "Ni", "As", "As", "Ni", "Ni", "Ni", "Ni", "As", "As", "As", "Ni", "Ni", "Ni", "As", "As", "As", "Ni", "Ni", "Ni", "As", "As", "As", "Ni", "Ni", "Ni", "As", "As", "As", "Ni", "Ni", "Ni", "As", "As", "As", "Ni", "Ni", "Ni", "As", "As", "As", "Ni", "Ni", "Ni"], "cartesian_positions_angstrom": [[7.336, 6.802, -14.817], [1.945, 4.061, -14.738], [4.588, 1.344, -14.69], [4.452, 3.77, -14.569], [6.996, 1.229, -14.54], [1.718, 6.527, -14.5], [6.856, 3.629, -14.524], [1.463, 0.951, -14.483], [4.082, 6.181, -14.246], [2.894, 2.429, -13.263], [0.261, 5.025, -13.267], [5.684, 7.597, -13.263], [6.692, 3.464, -12.17], [7.151, 1.125, -12.11], [4.386, 3.936, -12.124], [1.409, 0.868, -12.091], [1.566, 6.577, -12.028], [6.559, 5.887, -11.855], [1.019, 3.187, -11.789], [4.059, 6.293, -11.772], [3.794, 0.745, -11.661], [5.59, 2.116, -10.264], [2.185, 1.845, -9.917], [2.605, 5.986, -9.856], [5.456, 6.129, -9.707], [5.987, 0.185, -8.572], [5.964, 3.991, -8.581], [2.104, 3.944, -8.55], [2.01, 7.939, -8.436], [0.001, 4.001, -7.192], [7.976, 8.02, -7.113], [4.04, 0.044, -7.064], [4.05, 3.996, -7.044], [4.025, 6.036, -5.676], [4.013, 2.012, -5.629], [8.013, 5.994, -5.719], [8.029, 2.016, -5.712], [6.021, 2.007, -4.257], [6.021, 6.021, -4.257], [2.007, 2.007, -4.257], [2.007, 6.021, -4.257], [6.021, 4.014, -2.838], [6.021, 0.0, -2.838], [2.007, 4.014, -2.838], [2.007, 0.0, -2.838], [0.0, 0.0, -1.419], [0.0, 4.014, -1.419], [4.014, 0.0, -1.419], [4.014, 4.014, -1.419], [0.0, 2.007, 0.0], [0.0, 6.021, 0.0], [4.014, 2.007, 0.0], [4.014, 6.021, 0.0], [2.007, 6.021, 1.419], [2.007, 2.007, 1.419], [6.021, 6.021, 1.419], [6.021, 2.007, 1.419], [2.007, 0.0, 2.838], [2.007, 4.014, 2.838], [6.021, 0.0, 2.838], [6.021, 4.014, 2.838], [4.014, 4.014, 4.257], [4.014, 0.0, 4.257], [8.028, 4.014, 4.257], [8.028, 0.0, 4.257], [4.042, 6.034, 5.721], [3.998, 1.995, 5.678], [8.017, 6.019, 5.712], [8.021, 2.006, 5.628], [6.04, 1.973, 7.045], [1.962, 1.982, 7.064], [2.013, 6.073, 7.111], [6.036, 6.019, 7.195], [2.092, 4.011, 8.437], [6.086, 3.915, 8.555], [1.823, 0.033, 8.571], [6.043, 0.057, 8.583], [3.902, 0.568, 9.709], [4.042, 3.423, 9.858], [0.158, 3.831, 9.92], [7.916, 0.43, 10.265], [1.259, 2.226, 11.668], [3.735, 1.966, 11.771], [6.841, 5.007, 11.791], [4.147, 7.492, 11.856], [3.452, 4.449, 12.036], [1.133, 4.613, 12.089], [0.877, 6.9, 12.107], [6.094, 1.639, 12.122], [6.567, 7.362, 12.184], [2.434, 0.341, 13.26], [5.006, 5.758, 13.266], [7.597, 3.136, 13.27], [3.852, 1.944, 14.242], [1.052, 4.56, 14.486], [6.393, 7.19, 14.534], [3.504, 4.314, 14.511], [0.775, 7.052, 14.535], [6.259, 1.565, 14.564], [0.651, 1.428, 14.702], [5.964, 4.077, 14.746], [3.238, 6.721, 14.803], [2.113, 2.865, 15.886], [4.691, 0.261, 15.886], [7.475, 5.568, 15.98], [6.246, 1.688, 17.005], [0.936, 7.106, 16.985], [3.561, 4.356, 16.998], [0.642, 1.464, 17.214], [3.333, 6.773, 17.21], [5.966, 4.093, 17.172], [0.376, 3.849, 17.41], [3.066, 1.198, 17.385], [5.725, 6.528, 17.425], [4.57, 2.675, 18.556], [7.221, 8.026, 18.505], [1.844, 5.358, 18.513], [0.668, 1.484, 19.662], [3.353, 6.825, 19.647], [6.071, 4.188, 19.614], [3.104, 1.209, 19.806], [5.806, 6.61, 19.879], [0.43, 3.91, 19.872], [2.808, 3.619, 20.042], [5.525, 0.968, 20.065], [0.184, 6.334, 20.038], [7.016, 2.435, 21.148], [1.619, 7.88, 21.168], [4.343, 5.088, 21.068]]}, "structure_relaxed_in_r2scan": {"lattice_angstrom": [[8.028, 0.0, 0.0], [0.0, 8.028, 0.0], [3.808, 2.452, 37.088]], "species": ["As", "As", "As", "Ni", "Ni", "Ni", "As", "As", "As", "Ni", "Ni", "Ni", "Ni", "As", "As", "Ni", "As", "As", "As", "Ni", "As", "Al", "Al", "Al", "Al", "As", "As", "As", "As", "Al", "Al", "Al", "Al", "As", "As", "As", "As", "Al", "Al", "Al", "Al", "As", "As", "As", "As", "Al", "Al", "Al", "Al", "As", "As", "As", "As", "Al", "Al", "Al", "Al", "As", "As", "As", "As", "Al", "Al", "Al", "Al", "As", "As", "As", "As", "Al", "Al", "Al", "Al", "As", "As", "As", "As", "Al", "Al", "Al", "Al", "As", "Ni", "As", "As", "As", "Ni", "As", "As", "Ni", "Ni", "Ni", "Ni", "As", "As", "As", "Ni", "Ni", "Ni", "As", "As", "As", "Ni", "Ni", "Ni", "As", "As", "As", "Ni", "Ni", "Ni", "As", "As", "As", "Ni", "Ni", "Ni", "As", "As", "As", "Ni", "Ni", "Ni", "As", "As", "As", "Ni", "Ni", "Ni"], "cartesian_positions_angstrom": [[7.376, 6.877, -14.845], [1.985, 4.103, -14.758], [4.616, 1.395, -14.702], [4.476, 3.828, -14.551], [7.005, 1.293, -14.508], [1.743, 6.56, -14.495], [6.882, 3.682, -14.573], [1.481, 0.985, -14.484], [4.095, 6.234, -14.268], [2.893, 2.475, -13.265], [0.299, 5.032, -13.295], [5.724, 7.579, -13.273], [6.671, 3.456, -12.275], [7.15, 1.121, -12.061], [4.372, 3.943, -12.088], [1.419, 0.871, -12.114], [1.538, 6.578, -12.002], [6.559, 5.869, -11.881], [1.005, 3.21, -11.82], [4.034, 6.314, -11.794], [3.8, 0.769, -11.668], [5.601, 2.105, -10.272], [2.14, 1.792, -9.92], [2.599, 5.982, -9.858], [5.464, 6.117, -9.722], [5.97, 0.176, -8.57], [5.963, 3.974, -8.584], [2.097, 3.916, -8.573], [1.994, 7.916, -8.417], [-0.001, 3.993, -7.194], [7.958, 8.009, -7.106], [4.028, 0.03, -7.057], [4.042, 3.976, -7.054], [4.023, 6.018, -5.674], [4.012, 2.003, -5.627], [8.011, 5.985, -5.712], [8.028, 2.012, -5.709], [6.021, 2.007, -4.257], [6.021, 6.021, -4.257], [2.007, 2.007, -4.257], [2.007, 6.021, -4.257], [6.021, 4.014, -2.838], [6.021, 0.0, -2.838], [2.007, 4.014, -2.838], [2.007, 0.0, -2.838], [0.0, 0.0, -1.419], [0.0, 4.014, -1.419], [4.014, 0.0, -1.419], [4.014, 4.014, -1.419], [0.0, 2.007, 0.0], [0.0, 6.021, 0.0], [4.014, 2.007, 0.0], [4.014, 6.021, 0.0], [2.007, 6.021, 1.419], [2.007, 2.007, 1.419], [6.021, 6.021, 1.419], [6.021, 2.007, 1.419], [2.007, 0.0, 2.838], [2.007, 4.014, 2.838], [6.021, 0.0, 2.838], [6.021, 4.014, 2.838], [4.014, 4.014, 4.257], [4.014, 0.0, 4.257], [8.028, 4.014, 4.257], [8.028, 0.0, 4.257], [4.053, 6.037, 5.713], [4.019, 1.998, 5.673], [8.026, 6.021, 5.707], [8.034, 2.009, 5.623], [6.063, 1.979, 7.05], [1.979, 1.996, 7.054], [2.027, 6.095, 7.105], [6.046, 6.023, 7.193], [2.12, 4.03, 8.412], [6.129, 3.924, 8.567], [1.836, 0.057, 8.568], [6.07, 0.061, 8.58], [3.926, 0.569, 9.71], [4.061, 3.434, 9.845], [0.221, 3.889, 9.922], [7.938, 0.425, 10.272], [1.265, 2.228, 11.671], [3.743, 2.001, 11.781], [6.84, 5.023, 11.818], [4.189, 7.505, 11.863], [3.478, 4.49, 11.994], [1.16, 4.61, 12.097], [0.9, 6.907, 12.056], [6.118, 1.663, 12.076], [6.595, 7.39, 12.28], [2.478, 0.31, 13.254], [5.015, 5.746, 13.288], [7.584, 3.148, 13.268], [3.834, 1.942, 14.245], [1.057, 4.573, 14.468], [6.367, 7.178, 14.576], [3.506, 4.293, 14.493], [0.736, 7.075, 14.492], [6.243, 1.556, 14.533], [0.633, 1.426, 14.702], [5.95, 4.056, 14.761], [3.208, 6.694, 14.808], [2.081, 2.878, 15.862], [4.672, 0.251, 15.869], [7.465, 5.567, 15.972], [6.223, 1.673, 17.012], [0.909, 7.099, 17.008], [3.531, 4.325, 17.049], [0.632, 1.465, 17.236], [3.312, 6.781, 17.227], [5.952, 4.09, 17.176], [0.375, 3.856, 17.41], [3.059, 1.215, 17.364], [5.696, 6.516, 17.443], [4.55, 2.661, 18.561], [7.184, 8.009, 18.505], [1.831, 5.345, 18.544], [0.606, 1.442, 19.702], [3.334, 6.817, 19.66], [6.036, 4.161, 19.646], [3.037, 1.198, 19.785], [5.786, 6.579, 19.914], [0.396, 3.882, 19.898], [2.783, 3.606, 20.049], [5.503, 0.951, 20.051], [0.175, 6.331, 20.042], [6.967, 2.41, 21.199], [1.588, 7.864, 21.22], [4.295, 5.057, 21.107]]}}], "run_times": ["structure search with the learned potential PET-MAD (129 atoms): 685 s on 16 vCPUs (AMD EPYC).", "r²SCAN relaxation in our DFT code (129 atoms): 113 s on 16 vCPUs (AMD EPYC).", "r²SCAN single point in our DFT code (129 atoms): 1,448 s on 16 vCPUs (Intel Xeon)."]}